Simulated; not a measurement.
{"formula": "CuGaI3Cl", "space_group": "P1", "property": "relaxed structure and formation energy", "method": {"name": "r²SCAN+rVV10", "program": "our DFT code"}, "notes": ["A learned potential took the relaxation's first steps, and DFT finished it. No distortion of lower symmetry was looked for, except any that an order of spins or orbitals brings, so the crystal may be unstable against one.", "The values with spin–orbit coupling rest on a further run, with no atom moved. All the others leave it out. In our tests on six compounds, our DFT code and VASP differed by 0.01 eV per atom on average in the coupling's effect on the formation energy.", "The hull is built from a list of measured and predicted phases of these elements, in the same method. Most of those were relaxed by a learned potential and then loosely by DFT, which in a few left the potential's cell as it was.", "In our tests the cohesive energies of 22 transition metals missed by 0.4 eV per atom on average, and a compound carries its elements' errors in proportion.", "A label such as I1 counts that element's sites, in the structure's order.", "The formation energy is relative to fcc Cu, α-Ga, solid I₂ and Cl₂ molecules.", "Our list of phases has no other structure of this formula, so none was compared.", "r²SCAN binds monovalent Cu in halides too weakly against divalent Cu and the metal, by 0.3 to 0.5 eV for each Cu atom in our tests against measurement. So it makes the real CuCl, CuBr and CuI unstable, and halides with less Cu too stable.", "r²SCAN+rVV10 puts Cu's and Ag's filled d levels too high, so such a compound's gap is typically 1 to 2 eV too narrow, and can close."], "structure": {"cell": {"a": 5.875, "b": 6.075, "c": 6.917, "alpha": 64.12, "beta": 65.94, "gamma": 89.56}, "sites": [["Cu", "1a", 0, 0, 0], ["Ga", "1a", 0.7654, 0.2469, 0.5137], ["I", "1a", 0.1458, 0.1389, 0.2426], ["I", "1a", 0.3926, 0.8694, 0.7634], ["I", "1a", 0.6235, 0.6208, 0.2643], ["Cl", "1a", 0.8738, 0.3303, 0.753]], "relaxed_in": "r²SCAN+rVV10", "before_relaxation": {"source": "a calculated one from the Open Quantum Materials Database", "space_group": "P1", "cell": {"a": 6.077, "b": 6.168, "c": 7.03, "alpha": 64.2, "beta": 66.33, "gamma": 89.86}, "sites": [["Cu", "1a", 0, 0, 0], ["Ga", "1a", 0.7623, 0.2454, 0.5151], ["I", "1a", 0.1329, 0.1315, 0.2514], ["I", "1a", 0.3887, 0.8748, 0.7668], ["I", "1a", 0.6331, 0.6211, 0.2566], ["Cl", "1a", 0.8708, 0.3272, 0.7544]]}}, "values": {"formation_energy_eV_per_atom": -0.614, "energy_above_hull_meV_per_atom": 14, "cohesive_energy_eV_per_atom": 2.75, "band_gap_eV": 2.15, "gap_is_direct": false, "least_direct_gap_eV": 2.18, "density_g_per_cm3": 4.6, "volume_Å3_per_atom": 33.07, "magnetic_order": "none", "formation_energy_with_spin_orbit_eV_per_atom": -0.603, "band_gap_with_spin_orbit_eV": 2.05, "least_direct_gap_with_spin_orbit_eV": 2.08, "dimensions_of_bonding": 3, "is_polar": true, "nearest_neighbours_Å": {"Ga–Cl": 2.24, "Cu–Cl": 2.35, "Ga–I": 2.56}, "neighbours": {"Cu": "1 Cl at 2.35 Å and 3 I at 2.58 Å [CuClI₃ tetrahedron, angles 104 to 114°]", "Ga": "1 Cl at 2.24 Å and 3 I at 2.56 Å [GaClI₃ tetrahedron]", "I1": "1 Ga at 2.56 Å and 1 Cu at 2.58 Å (Ga–I–Cu 108°)", "I2": "1 Ga at 2.56 Å and 1 Cu at 2.58 Å (Ga–I–Cu 107°)", "I3": "1 Ga at 2.56 Å and 1 Cu at 2.58 Å (Ga–I–Cu 108°)", "Cl": "1 Ga at 2.24 Å and 1 Cu at 2.35 Å (Ga–Cl–Cu 114°)"}, "shortest_distances_of_other_pairs_Å": {"Cu–Ga": 3.85}, "lowest_mixture_of_other_formulas": [{"formula": "CuGaI4", "space_group": "I-4", "share_of_atoms": 0.75, "formation_energy_eV_per_atom": -0.452, "structure_is_from": "the Materials Project"}, {"formula": "CuGaCl4", "space_group": "P-42c", "share_of_atoms": 0.25, "formation_energy_eV_per_atom": -1.156, "structure_is_from": "the Materials Project"}], "energy_above_that_mixture_meV_per_atom": 14}, "notes_on_the_results": {"notes": ["Through its 3 I and 1 Cl, Cu shares corners with 4 Ga. Through its 3 I and 1 Cl, Ga shares corners with 4 Cu.", "No moments survive from a start with parallel spins.", "The band gap is indirect, from Γ to the zone-boundary point k = (0.5, 0.5, 0.5). The least direct gap lies at the zone-boundary point k = (0.5, 0.5, 0.5). Here k is in the reciprocal axes of the conventional cell."], "on_the_method": {"known_error": "On compounds with a large volume per atom in our tests, it missed measured formation enthalpies by 0.06 eV per atom and volumes by 1.7% on average. Its competing phases and elements may have used any of our builds. Put on one zero, their energies agreed within 0.13 meV per atom in nine of ten, but about one magnetic run in fifty ended in another state."}}, "run_times": {"relaxation_and_ground_state": ["The learned potential PET-MAD, first guess at the structure, which DFT may not use (6 atoms): 12 s on 4 vCPUs (AMD EPYC).", "Our DFT code, r²SCAN+rVV10 single point, 2 runs (6 atoms): 22 s (36 k-points) and 41 s (48 k-points, spin-polarised) on 4 vCPUs (Intel Xeon).", "Our DFT code, r²SCAN+rVV10 single point (6 atoms, 216 k-points): 18 s on 16 vCPUs (Intel Xeon).", "Our DFT code, r²SCAN+rVV10 relaxation (6 atoms, 48 k-points, 7 steps): 12 s on 16 vCPUs (Intel Xeon).", "Our DFT code, r²SCAN+rVV10 single point with band energies (6 atoms, 4×4×4 k-mesh, bands at 196 k-points): 13 s on 16 vCPUs (Intel Xeon).", "Our DFT code, r²SCAN+rVV10 single point with band energies (6 atoms, 4×4×4 k-mesh, bands at 30 k-points): 25 s on 4 vCPUs (Intel Xeon).", "Our DFT code, r²SCAN+rVV10+SOC single point with band energies (6 atoms, 36 k-points, bands at 10 k-points): 10 s on 16 vCPUs (Intel Xeon).", "Together these used 21 vCPU-minutes."]}}